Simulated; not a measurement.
{"formula": "Fe5Ga2Al", "space_group": "I4/mmm", "property": "magnetic ground state among collinear orders", "method": {"name": "r²SCAN", "program": "dft", "known_error": "On metals of V to Ni other than oxides and halides in our tests, it told rightly whether a magnet has a net moment or is an antiferromagnet in 82 of 96, made strong magnets' net moments 14% too large on average, and gave moments to 13 of 22 that have no magnetic order. Its competing phases and elements may have used one too. Put on one zero, their energies agreed within 0.13 meV per atom in nine of ten, but about one magnetic run in fifty ended in another state."}, "notes": ["The moments are spins alone, and a site's is that within a sphere whose radius is about 0.4 of its atom's shortest bond.", "A label such as Fe1 counts that element's sites, in the structure's order.", "Moments that are too large can reverse the polarisation's sign, as they do in iron.", "r²SCAN puts the magnetic metals Cr, Fe and Co too low in energy beside many of their compounds, so one that has been made can seem unstable, most of all where that element is among its competing phases.", "In our tests r²SCAN made most magnetic metals' net moments too large, a few by over half. A weak moment can be several times too large, and even a large one may not be real."], "caution": "Some of these results are doubtful; see the notes after them.", "structure": {"cell": {"a": 4.345, "c": 10.667}, "sites": [["Fe", "2a", 0, 0, 0], ["Fe", "8g", 0, 0.5, 0.1236], ["Ga", "4e", 0, 0, 0.2447], ["Al", "2b", 0, 0, 0.5]], "relaxed_in": "r²SCAN", "starting_structure": "a calculated one from the Alexandria database"}, "values": {"magnetic_order": "ferromagnetic", "kind_of_order_is_decided_in_this_method": true, "net_moment_μB_per_formula_unit": 12.2, "magnetisation_T": 1.41, "site_moments_μB": {"Fe1": 2.74, "Fe2": 2.54, "Ga": -0.09, "Al": -0.09}, "spin_polarisation_at_fermi_level_percent": -39, "list_of_orders": [{"order": "parallel spins", "energy_meV_per_magnetic_atom": 0}, {"order": "spins opposed in none of the Fe1–Fe2 pairs at 2.54 Å, all of the Fe2–Fe2 pairs at 2.70 Å and none at 3.07 Å", "energy_meV_per_magnetic_atom": 30}, {"order": "spins opposed in half of the Fe1–Fe2 pairs at 2.54 Å, none of the Fe2–Fe2 pairs at 2.70 Å and all at 3.07 Å", "energy_meV_per_magnetic_atom": 79}, {"order": "spins opposed in all of the Fe1–Fe2 pairs at 2.54 Å, none of the Fe2–Fe2 pairs at 2.70 Å and none at 3.07 Å", "energy_meV_per_magnetic_atom": 267}]}, "ground_state": {"method": "r²SCAN", "program": "dft", "energy_above_hull_meV_per_atom": 91}, "notes_on_the_results": {"notes": ["By their coarse meshes of k-points, the list's energies can be several meV off.", "The polarisation is averaged over about 0.1 eV, and is negative since it favours the minority spin.", "In a separate calculation of its elastic constants at 0 K, a strain lowered the structure's energy, so it came out mechanically unstable. These values are for it undistorted.", "This is the lowest state found from 14 collinear starts. The list's distances and energies, per Fe, are from rougher runs with fewer k-points, on the structure relaxed from parallel spins. With the two compared states relaxed and with the full k-points, the best other state lies 23 meV per Fe higher. The list leaves out further states, from +84 up."]}}